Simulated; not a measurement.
{"formula": "Cs4Sc6CCl13", "space_group": "I4_1/amd", "property": "magnetic ground state among collinear orders", "method": {"name": "r²SCAN+rVV10", "program": "dft", "known_error": "On oxides and halides that come out as metals without a U in our tests, it told rightly whether a magnet has a net moment or is an antiferromagnet in 25 of 44, and gave moments to 32 of 38 that have no magnetic order. Its competing phases and elements may have used any of our builds. Put on one zero, their energies agreed within 0.13 meV per atom in nine of ten, but about one magnetic run in fifty ended in another state."}, "notes": ["The moments are spins alone, and a site's is that within a sphere whose radius is about 0.4 of its atom's shortest bond.", "A label such as Sc1 counts that element's sites, in the structure's order.", "Without a U, r²SCAN+rVV10 can turn an insulating oxide or halide with moments into a metal.", "r²SCAN+rVV10 can give a metal moments that are too large, or that the real one lacks, and can choose the wrong order."], "caution": "Some of these results are doubtful; see the notes after them.", "values": {"magnetic_order": "ferromagnetic", "kind_of_order_is_decided_in_this_method": false, "net_moment_μB_per_formula_unit": 1.0, "magnetisation_T": 0.02, "site_moments_μB": {"Sc1": 0.06, "Sc2": 0.1, "C": -0.05}, "spin_polarisation_at_fermi_level_percent": -95, "whole_band_gap_of_the_insulating_spin_eV": 0.7, "list_of_orders": [{"order": "parallel spins", "energy_meV_per_magnetic_atom": 0}, {"order": "weak moments", "energy_meV_per_magnetic_atom": 1.3}, {"order": "no moments", "energy_meV_per_magnetic_atom": 6.3}]}, "structure": {"origin_choice": 2, "cell": {"a": 15.16, "c": 10.301}, "sites": [["Cs", "16g", 0.3422, 0.5922, 0.875], ["Sc", "8e", 0, 0.25, 0.0923], ["Sc", "16h", 0, 0.1024, 0.8764], ["C", "4a", 0, 0.75, 0.125], ["Cl", "4b", 0, 0.25, 0.375], ["Cl", "16g", 0.1682, 0.4182, 0.875], ["Cl", "16h", 0, 0.0811, 0.6258], ["Cl", "16h", 0, 0.0817, 0.1259]], "relaxed_in": "r²SCAN+rVV10", "starting_structure": "a calculated one from the Materials Project"}, "ground_state": {"method": "r²SCAN+rVV10", "program": "dft", "energy_above_hull_meV_per_atom": 0}, "notes_on_the_results": {"notes": ["By their coarse meshes of k-points, the list's energies can be several meV off.", "The polarisation is averaged over about 0.1 eV, and is negative since it favours the minority spin.", "The magnetic order is undecided, since the lowest states are too close to rank with confidence. One of them has a net moment of 0.1 μB per formula unit, and the values are for another. The pairs that Cl bridges at over 140° are Sc–Cl–Sc at 5.35 Å (172°) and 5.82 Å (180°).", "No state is clearly lower than this one, of those found from eight collinear starts. The list's distances and energies, per Sc, are from rougher runs with fewer k-points, on the structure relaxed from parallel spins. With the full k-points, and relaxed only where that promised a gain, the best other state, which has no moments, lies 7.5 meV per Sc higher. One rougher run, whose opposed spins are slight within the atomic spheres, ended 2.6 meV per Sc above parallel spins, and isn't counted among the other states. So parallel spins may lead by less or not at all.", "The ground state's Fermi level lies about 0.2 eV below a gap of about 0.3 eV, with 2 holes between them for every 48 atoms. It is a half-metal, with its gap in the majority spin."]}}